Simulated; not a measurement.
{"formula": "Rb2LiMnBr6", "space_group": "P-3m1", "property": "magnetocrystalline anisotropy and orbital moments", "method": {"name": "r²SCAN with spin–orbit coupling, by second variation with a local stand-in for r²SCAN's exchange–correlation kernel in the spins' response", "program": "dft", "known_error": "On 20 ferromagnetic metals in our tests, given their measured structures and orders, it had the measured easy direction for 15 and the anisotropy constant within a factor of two for 10, but another order can reverse its sign."}, "notes": ["These values belong to the calculated collinear order, which may well not be the real one, and another order would have others.", "The finest k-mesh has 1,200 points, with 161 empty bands and a smearing of 0.1 eV.", "The remaining notes are on the crystal's structure and ground state.", "r²SCAN+U+rVV10 can choose the wrong magnetic order, or give one to a crystal that really has none."], "caution": "The crystal's structure or ground state is in some doubt; see the notes after the results.", "values": {"anisotropy_constant_MJ_per_m3": null}, "structure": {"cell": {"a": 7.272, "c": 6.34}, "sites": [["Rb", "2d", "1/3", "2/3", 0.2633], ["Li", "1a", 0, 0, 0], ["Mn", "1b", 0, 0, 0.5], ["Br", "6i", 0.1662, 0.8338, 0.7379]], "relaxed_in": "r²SCAN+U+rVV10 (U = 1.7 eV on Mn)", "starting_structure": "a calculated one, made by putting other elements into a structure from the Materials Project or the Crystallography Open Database and relaxing it with the learned potential PET-OMat"}, "ground_state": {"method": "r²SCAN+U+rVV10", "program": "dft", "energy_above_hull_meV_per_atom": 16, "magnetic_order": "ferromagnetic", "kind_of_order_is_decided_in_this_method": false}, "notes_on_the_results": {"notes": ["None of the figures below is given as a value, since it is an oxide or a halide that comes out as a metal, which is often false and then spoils the anisotropy.", "Spin–orbit coupling is added to the collinear state by second variation. In r²SCAN the spin moments within atomic spheres are Mn 3.97 μB. This calculation leaves out the U, so its moments and gap differ from the ground state's. The net spin moment gives μ₀M = 0.16 T.", "The easy axis comes out as c. Spins at right angles to it, along a, cost 0.065 meV per magnetic atom more, so K = 0.0361 MJ/m³, to within about 0.0371 from the k-points and their smearing.", "Orbital moments within atomic spheres, in second variation, with the spins along c and then along a, and positive where parallel to the atom's spin: Mn 0.026 and 0.023; Br 0.008 and 0.005 μB.", "The remaining notes are on the crystal's structure and ground state.", "The magnetic order is undecided, since the lowest states are too close to rank with confidence.", "The Mn ions lie on a symmetry axis and, by a rough count from the net moment, may have their d level partly filled. Uniform strains that split it led to no clearly lower state, but no run started from a Jahn–Teller distortion that alternates from ion to ion. So r²SCAN+U+rVV10 could have missed a gap that needs such a distortion, or an order of the orbitals or charges.", "The crystal comes out as a metal with its U, which suits insulators: a U favours moments, and an order of charges or orbitals that would open a gap can be missed."]}, "run_times": {"this_property": ["r²SCAN single point with force-theorem magnetic anisotropy, 2 runs (10 atoms, 150 k-points, spin-polarised): 49 s and 2.5 min (1,200-point k-mesh for the non-self-consistent bands) on 16 vCPUs (Intel Xeon).", "pymatgen, Ewald sums of magnetic dipoles: 1 s on 4 vCPUs (AMD EPYC).", "Together these used 54 vCPU-minutes."]}}